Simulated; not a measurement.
{"formula": "Ba2GdRuO6", "space_group": "Fm-3m", "property": "electric field gradients and quadrupole couplings", "method": {"name": "r²SCAN", "program": "dft", "known_error": "In our tests on 74 crystals, none a known magnet or with a U, 83 quadrupole couplings lay typically 10% from the measured ones, but small ones can be far off, and in four salts with nearly degenerate d orbitals Fe's Mössbauer splittings were mostly 1.6 to 3 times too large."}, "notes": ["The gradients are for atoms at rest. Vzz is the tensor's principal value of largest size. A coupling is the size of eQVzz/h, for the isotope's tabulated quadrupole moment Q (Stone, IAEA, INDC(NDS)-0833, 2021).", "Spin–orbit coupling is left out, which can move the gradients at and beside Gd. In our tests it moved some heavy elements' by next to nothing, and Bi's in Bi₂Se₃ by over half.", "The gradient at Gd is less sure than the known error says: in our tests on three metals, Gd's was 0.4 to 1.6 times the measured one.", "The gradients are those of the magnetic state, whose order, uneven filling of the orbitals or slight distortion can give a site a gradient or an asymmetry that the structure's symmetry forbids. Where it makes a site's atoms differ, the largest is given. An NQR line leaves out the hyperfine field of that order, which would split it.", "The remaining notes are on the crystal's structure and ground state.", "r²SCAN can choose the wrong magnetic order, or give one to a crystal that really has none."], "caution": "The crystal's structure or ground state is in some doubt; see the notes after the results.", "values": {"sites": {"Ba": {"Vzz_1e21_V_per_m2": 0.21, "asymmetry": 0.04, "isotope": "137Ba", "quadrupole_coupling_size_MHz": 1.2, "highest_NQR_line_MHz": 0.598}, "Gd": {"Vzz_1e21_V_per_m2": -0.31, "asymmetry": 0.05, "isotope": "155Gd", "quadrupole_coupling_size_MHz": 9.59, "highest_NQR_line_MHz": 4.8}, "Ru": {"Vzz_1e21_V_per_m2": 0.4, "asymmetry": 0.03, "isotope": "101Ru", "quadrupole_coupling_size_MHz": 4.43, "highest_NQR_line_MHz": 1.33}, "O": {"Vzz_1e21_V_per_m2": 4.99, "asymmetry": 0.0, "Vzz_axis": "along ⟨100⟩ (towards a neighbouring Ru)", "isotope": "17O", "quadrupole_coupling_size_MHz": 3.09, "highest_NQR_line_MHz": 0.927}}}, "structure": {"cell": {"a": 8.405}, "sites": [["Ba", "8c", 0.25, 0.25, 0.25], ["Gd", "4a", 0, 0, 0], ["Ru", "4b", 0.5, 0.5, 0.5], ["O", "24e", 0.2675, 0, 0]], "relaxed_in": "r²SCAN", "starting_structure": "a calculated one from the Materials Project"}, "ground_state": {"method": "r²SCAN", "program": "dft", "energy_above_hull_meV_per_atom": 0, "magnetic_order": "antiferromagnetic"}, "notes_on_the_results": {"notes": ["Among the atoms of O, Vzz lies along 3 different directions.", "By Löwdin's projections, O's p orbital along the axis of Vzz holds 1.55 electrons, and the two across it 1.69 each on average. These counts move charge from anions to cations, so they compare only between sites with like neighbours, and to about 0.03 electron. In our tests an imbalance of under 0.2 electron followed the gradient poorly.", "The remaining notes are on the crystal's structure and ground state.", "The crystal's relaxation began in space group C2/m with 10 atoms in the primitive cell, and ended within 0.03 Å of the higher symmetry of space group Fm-3m.", "Without a U, the gap in r²SCAN of a compound with moments on an open d shell can be several times too narrow.", "The ground state leaves out spin–orbit coupling, which is strong on Ru, and can change or remove the moments, and with them the order and any gap."]}, "run_times": {"this_property": ["r²SCAN single point with electric field gradients (20 atoms, 140 k-points, spin-polarised): 44 s on 16 vCPUs (AMD EPYC).", "r²SCAN single point (20 atoms, 140 k-points, spin-polarised): 2.6 min on 16 vCPUs (Intel Xeon).", "Together these used 54 vCPU-minutes."]}}